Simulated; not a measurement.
{"formula": "AgCoSe2", "space_group": "R-3m", "property": "relaxed structure and formation energy", "method": {"name": "r²SCAN", "program": "dft", "known_error": "On compounds other than oxides and halides in our tests, it missed measured formation enthalpies by 0.06 eV per atom and volumes by 1.6% on average. Its competing phases and elements may have used any of our builds. Put on one zero, their energies agreed within 0.13 meV per atom in nine of ten, but about one magnetic run in fifty ended in another state."}, "notes": ["A learned potential took the relaxation's first steps, and DFT finished it. No distortion of lower symmetry was looked for, except any that an order of spins or orbitals brings, so the crystal may be unstable against one.", "The hull is built from a list of measured and predicted phases of these elements, in the same method. Most of those were relaxed by a learned potential and then loosely by DFT, which in a few left the potential's cell as it was.", "In our tests the cohesive energies of 22 transition metals missed by 0.4 eV per atom on average, and a compound carries its elements' errors in proportion.", "The formation energy is relative to fcc Ag, ferromagnetic fcc Co (lower in r²SCAN than its usual form) and trigonal Se.", "Our list of phases has no other structure of this formula, so none was compared.", "r²SCAN puts Cu's and Ag's filled d levels too high, so such a compound's gap is typically 0.6 to 1.1 eV too narrow, and can close."], "caution": "Some of these results are doubtful; see the notes after them.", "values": {"formation_energy_eV_per_atom": -0.245, "energy_above_hull_meV_per_atom": 16, "cohesive_energy_eV_per_atom": 3.41, "band_gap_eV": 0.06, "gap_is_direct": false, "least_direct_gap_eV": 0.95, "density_g_per_cm3": 6.72, "volume_Å3_per_atom": 20.06, "magnetic_order": "none", "dimensions_of_bonding": 3, "is_polar": false, "nearest_neighbours_Å": {"Co–Se": 2.37, "Ag–Se": 2.5}, "neighbours": {"Ag": "2 Se at 2.50 Å (180° apart)", "Co": "6 Se at 2.37 Å [CoSe₆ octahedron, angles 84 to 96°]", "Se": "3 Co at 2.37 Å and 1 Ag at 2.50 Å"}, "shortest_distances_of_other_pairs_Å": {"Ag–Ag": 3.53, "Co–Co": 3.53}, "lowest_mixture_of_other_formulas": [{"formula": "Co3Se4", "space_group": "Fd-3m", "share_of_atoms": 0.438, "formation_energy_eV_per_atom": -0.339, "structure_is_from": "the Materials Project"}, {"formula": "Ag2Se", "space_group": "P2_12_12_1", "share_of_atoms": 0.375, "formation_energy_eV_per_atom": -0.132, "structure_is_from": "the Materials Project"}, {"formula": "CoSe2", "space_group": "Pnnm", "share_of_atoms": 0.188, "formation_energy_eV_per_atom": -0.335, "structure_is_from": "the Materials Project"}], "energy_above_that_mixture_meV_per_atom": 16}, "structure": {"cell": {"a": 3.53, "c": 22.306}, "sites": [["Ag", "3a", 0, 0, 0], ["Co", "3b", 0, 0, 0.5], ["Se", "6c", 0, 0, 0.1121]], "relaxed_in": "r²SCAN", "before_relaxation": {"source": "a calculated one from the Alexandria database", "space_group": "R-3m", "cell": {"a": 3.55, "c": 22.494}, "sites": [["Ag", "3a", 0, 0, 0], ["Co", "3b", 0, 0, 0.5], ["Se", "6c", 0, 0, 0.113]]}}, "notes_on_the_results": {"notes": ["With a gap as narrow as this crystal's, r²SCAN can put the wrong valley lowest, as it does in Ge.", "Through its 6 Se, Co shares edges with 6 Co. That count leaves out Ag.", "No lower state came from starting with parallel or opposed spins.", "The band gap is indirect, from the zone-boundary point k = (0, 0, 1.5) to a point near k = (0, 0.31, 0.89). The least direct gap lies at a point near k = (0, 0.28, 0.89). Here k is in the reciprocal axes of the conventional cell."]}, "run_times": {"relaxation_and_ground_state": ["The learned potential PET-OMat, first guess at the structure, which DFT may not use (4 atoms): 10 s on 4 vCPUs (AMD EPYC).", "r²SCAN single point, 11 runs: from 4 s (4 atoms, 400 k-points, light settings) to 20 s (8 atoms, 200 k-points, spin-polarised, light settings) on 4 vCPUs (AMD EPYC), summing to 1.8 min.", "r²SCAN single point, 2 runs (8 atoms, spin-polarised, light settings): 10 s (200 k-points) and 13 s (216 k-points) on 16 vCPUs (AMD EPYC).", "r²SCAN relaxation (4 atoms, 256 k-points, 6 steps): 7 s on 4 vCPUs (AMD EPYC).", "r²SCAN relaxation (4 atoms, 2,700 k-points, 5 steps): 15 s on 16 vCPUs (AMD EPYC).", "r²SCAN single point with band energies, 3 runs (4 atoms, 722 k-points): from 8 s (bands at 46 k-points) to 14 s (bands at 269 k-points) on 4 vCPUs (AMD EPYC), summing to 30 s.", "Together these used 20 vCPU-minutes."]}}